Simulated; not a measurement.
{"series": "Responses to fields and strains: GaN with 4 X on cation sites and 2 Ta on cation sites, in a cell of 48 formula units, stress-free", "what_changes": "the element X", "about": "These values are gathered from the members' own records, and the series may have further members that aren't given here. A pair of members is compared in the methods that have both. The methods disagree on it if two put it in opposite orders, each by more than any stated margin, and it's otherwise too close to tell if one is within that margin. Signs are counted likewise. A percentage is null where the mean size is within the margin. Agreement between methods doesn't show that they're right.", "quantities": [{"quantity": "the wurtzite phase's static permittivity along c", "methods_and_checks": ["DFT, for one domain at 0 K, from structures that the learned potential PET-MAD proposed. Each functional has its own relaxations. Against measurements, the static permittivity of stress-free cells in r²SCAN+rVV10 had errors of +0 to +1% (2 values) in GaN."], "members": [{"member": "Mg", "r²SCAN+rVV10": 10.94, "r²SCAN": 11.03, "PBEsol": 11.65, "LDA": 11.19, "HSE06": 10.7}, {"member": "Ca", "r²SCAN+rVV10": 11.36, "r²SCAN": 11.45, "PBEsol": 12.08, "LDA": 11.62, "HSE06": 11.07}, {"member": "Zn", "r²SCAN+rVV10": 11.17, "r²SCAN": 11.27, "PBEsol": 11.9, "LDA": 11.41, "HSE06": 10.91}], "agreement": {"margin": 0.05, "all methods": {"on_each_member's_sign": {"agree": 3, "disagree": 0}, "on_each_pair's_order": {"agree": 3, "disagree": 0}}, "r²SCAN against r²SCAN+rVV10": {"on_each_member's_sign": {"agree": 3, "disagree": 0}, "on_each_pair's_order": {"agree": 3, "disagree": 0}, "mean_difference": 0.0933, "mean_absolute_difference_as_percent_of_the_mean_size": 0.8, "mean_absolute_difference_in_changes_between_members_as_percent_of_their_mean_size": 2.4}, "PBEsol against r²SCAN+rVV10": {"on_each_member's_sign": {"agree": 3, "disagree": 0}, "on_each_pair's_order": {"agree": 3, "disagree": 0}, "mean_difference": 0.72, "mean_absolute_difference_as_percent_of_the_mean_size": 6.5, "mean_absolute_difference_in_changes_between_members_as_percent_of_their_mean_size": 4.8}, "LDA against r²SCAN+rVV10": {"on_each_member's_sign": {"agree": 3, "disagree": 0}, "on_each_pair's_order": {"agree": 3, "disagree": 0}, "mean_difference": 0.25, "mean_absolute_difference_as_percent_of_the_mean_size": 2.2, "mean_absolute_difference_in_changes_between_members_as_percent_of_their_mean_size": 4.8}, "HSE06 against r²SCAN+rVV10": {"on_each_member's_sign": {"agree": 3, "disagree": 0}, "on_each_pair's_order": {"agree": 3, "disagree": 0}, "mean_difference": -0.263, "mean_absolute_difference_as_percent_of_the_mean_size": 2.4, "mean_absolute_difference_in_changes_between_members_as_percent_of_their_mean_size": 11.9}}}, {"quantity": "the wurtzite phase's e33, in C/m²", "methods_and_checks": ["DFT, for one domain at 0 K, from structures that the learned potential PET-MAD proposed. Each functional has its own relaxations. This quantity wasn't checked against measurements in GaN."], "members": [{"member": "Mg", "r²SCAN+rVV10": 0.93, "r²SCAN": 0.86, "PBEsol": 0.9, "LDA": 0.97, "HSE06": 0.9}, {"member": "Ca", "r²SCAN+rVV10": 1.01, "r²SCAN": 0.93, "PBEsol": 0.97, "LDA": 1.04, "HSE06": 0.96}, {"member": "Zn", "r²SCAN+rVV10": 0.86, "r²SCAN": 0.79, "PBEsol": 0.82, "LDA": 0.89, "HSE06": 0.83}], "agreement": {"margin": 0.015, "all methods": {"on_each_member's_sign": {"agree": 3, "disagree": 0}, "on_each_pair's_order": {"agree": 3, "disagree": 0}}, "r²SCAN against r²SCAN+rVV10": {"on_each_member's_sign": {"agree": 3, "disagree": 0}, "on_each_pair's_order": {"agree": 3, "disagree": 0}, "mean_difference": -0.0733, "mean_absolute_difference_as_percent_of_the_mean_size": 7.9, "mean_absolute_difference_in_changes_between_members_as_percent_of_their_mean_size": 6.7}, "PBEsol against r²SCAN+rVV10": {"on_each_member's_sign": {"agree": 3, "disagree": 0}, "on_each_pair's_order": {"agree": 3, "disagree": 0}, "mean_difference": -0.0367, "mean_absolute_difference_as_percent_of_the_mean_size": 3.9, "mean_absolute_difference_in_changes_between_members_as_percent_of_their_mean_size": 6.7}, "LDA against r²SCAN+rVV10": {"on_each_member's_sign": {"agree": 3, "disagree": 0}, "on_each_pair's_order": {"agree": 3, "disagree": 0}, "mean_difference": 0.0333, "mean_absolute_difference_as_percent_of_the_mean_size": 3.6, "mean_absolute_difference_in_changes_between_members_as_percent_of_their_mean_size": 6.7}, "HSE06 against r²SCAN+rVV10": {"on_each_member's_sign": {"agree": 3, "disagree": 0}, "on_each_pair's_order": {"agree": 3, "disagree": 0}, "mean_difference": -0.0367, "mean_absolute_difference_as_percent_of_the_mean_size": 3.9, "mean_absolute_difference_in_changes_between_members_as_percent_of_their_mean_size": 13.3}}}, {"quantity": "the wurtzite phase's d33 with its plane clamped, in pm/V", "methods_and_checks": ["DFT, for one domain at 0 K, from structures that the learned potential PET-MAD proposed. Each functional has its own relaxations. This quantity wasn't checked against measurements in GaN."], "members": [{"member": "Mg", "r²SCAN+rVV10": 2.63, "r²SCAN": 2.46, "PBEsol": 2.69, "LDA": 2.71, "HSE06": 2.56}, {"member": "Ca", "r²SCAN+rVV10": 3.21, "r²SCAN": 3.01, "PBEsol": 3.27, "LDA": 3.31, "HSE06": 3.07}, {"member": "Zn", "r²SCAN+rVV10": 2.32, "r²SCAN": 2.16, "PBEsol": 2.35, "LDA": 2.39, "HSE06": 2.25}], "agreement": {"margin": 0.05, "all methods": {"on_each_member's_sign": {"agree": 3, "disagree": 0}, "on_each_pair's_order": {"agree": 3, "disagree": 0}}, "r²SCAN against r²SCAN+rVV10": {"on_each_member's_sign": {"agree": 3, "disagree": 0}, "on_each_pair's_order": {"agree": 3, "disagree": 0}, "mean_difference": -0.177, "mean_absolute_difference_as_percent_of_the_mean_size": 6.5, "mean_absolute_difference_in_changes_between_members_as_percent_of_their_mean_size": 4.5}, "PBEsol against r²SCAN+rVV10": {"on_each_member's_sign": {"agree": 3, "disagree": 0}, "on_each_pair's_order": {"agree": 3, "disagree": 0}, "mean_difference": 0.05, "mean_absolute_difference_as_percent_of_the_mean_size": 1.8, "mean_absolute_difference_in_changes_between_members_as_percent_of_their_mean_size": 3.4}, "LDA against r²SCAN+rVV10": {"on_each_member's_sign": {"agree": 3, "disagree": 0}, "on_each_pair's_order": {"agree": 3, "disagree": 0}, "mean_difference": 0.0833, "mean_absolute_difference_as_percent_of_the_mean_size": 3.1, "mean_absolute_difference_in_changes_between_members_as_percent_of_their_mean_size": 3.4}, "HSE06 against r²SCAN+rVV10": {"on_each_member's_sign": {"agree": 3, "disagree": 0}, "on_each_pair's_order": {"agree": 3, "disagree": 0}, "mean_difference": -0.0933, "mean_absolute_difference_as_percent_of_the_mean_size": 3.4, "mean_absolute_difference_in_changes_between_members_as_percent_of_their_mean_size": 7.9}}}, {"quantity": "the wurtzite phase's thickness coupling kt², in %", "methods_and_checks": ["DFT, for one domain at 0 K, from structures that the learned potential PET-MAD proposed. Each functional has its own relaxations. This quantity wasn't checked against measurements in GaN."], "members": [{"member": "Mg", "r²SCAN+rVV10": 2.5, "r²SCAN": 2.1, "PBEsol": 2.3, "LDA": 2.6, "HSE06": 2.4}, {"member": "Ca", "r²SCAN+rVV10": 3.1, "r²SCAN": 2.7, "PBEsol": 2.9, "LDA": 3.2, "HSE06": 2.9}, {"member": "Zn", "r²SCAN+rVV10": 2.0, "r²SCAN": 1.7, "PBEsol": 1.8, "LDA": 2.1, "HSE06": 1.9}], "agreement": {"margin": 0.15, "all methods": {"on_each_member's_sign": {"agree": 3, "disagree": 0}, "on_each_pair's_order": {"agree": 3, "disagree": 0}}, "r²SCAN against r²SCAN+rVV10": {"on_each_member's_sign": {"agree": 3, "disagree": 0}, "on_each_pair's_order": {"agree": 3, "disagree": 0}, "mean_difference": -0.367, "mean_absolute_difference_as_percent_of_the_mean_size": 14.5, "mean_absolute_difference_in_changes_between_members_as_percent_of_their_mean_size": 9.1}, "PBEsol against r²SCAN+rVV10": {"on_each_member's_sign": {"agree": 3, "disagree": 0}, "on_each_pair's_order": {"agree": 3, "disagree": 0}, "mean_difference": -0.2, "mean_absolute_difference_as_percent_of_the_mean_size": 7.9, "mean_absolute_difference_in_changes_between_members_as_percent_of_their_mean_size": 0.0}, "LDA against r²SCAN+rVV10": {"on_each_member's_sign": {"agree": 3, "disagree": 0}, "on_each_pair's_order": {"agree": 3, "disagree": 0}, "mean_difference": 0.1, "mean_absolute_difference_as_percent_of_the_mean_size": 3.9, "mean_absolute_difference_in_changes_between_members_as_percent_of_their_mean_size": 0.0}, "HSE06 against r²SCAN+rVV10": {"on_each_member's_sign": {"agree": 3, "disagree": 0}, "on_each_pair's_order": {"agree": 3, "disagree": 0}, "mean_difference": -0.133, "mean_absolute_difference_as_percent_of_the_mean_size": 5.3, "mean_absolute_difference_in_changes_between_members_as_percent_of_their_mean_size": 9.1}}}, {"quantity": "the wurtzite phase's C33, in GPa", "methods_and_checks": ["DFT, for one domain at 0 K, from structures that the learned potential PET-MAD proposed. Each functional has its own relaxations. Against measurements, the stiffness of stress-free cells in r²SCAN+rVV10 had errors of −2 to +5% (5 values) in GaN."], "members": [{"member": "Mg", "r²SCAN+rVV10": 355.0, "r²SCAN": 351.0, "PBEsol": 335.0, "LDA": 357.0, "HSE06": 353.0}, {"member": "Ca", "r²SCAN+rVV10": 313.0, "r²SCAN": 310.0, "PBEsol": 296.0, "LDA": 315.0, "HSE06": 314.0}, {"member": "Zn", "r²SCAN+rVV10": 370.0, "r²SCAN": 366.0, "PBEsol": 350.0, "LDA": 374.0, "HSE06": 366.0}], "agreement": {"margin": 1.5, "all methods": {"on_each_member's_sign": {"agree": 3, "disagree": 0}, "on_each_pair's_order": {"agree": 3, "disagree": 0}}, "r²SCAN against r²SCAN+rVV10": {"on_each_member's_sign": {"agree": 3, "disagree": 0}, "on_each_pair's_order": {"agree": 3, "disagree": 0}, "mean_difference": -3.67, "mean_absolute_difference_as_percent_of_the_mean_size": 1.1, "mean_absolute_difference_in_changes_between_members_as_percent_of_their_mean_size": 1.8}, "PBEsol against r²SCAN+rVV10": {"on_each_member's_sign": {"agree": 3, "disagree": 0}, "on_each_pair's_order": {"agree": 3, "disagree": 0}, "mean_difference": -19.0, "mean_absolute_difference_as_percent_of_the_mean_size": 5.5, "mean_absolute_difference_in_changes_between_members_as_percent_of_their_mean_size": 5.3}, "LDA against r²SCAN+rVV10": {"on_each_member's_sign": {"agree": 3, "disagree": 0}, "on_each_pair's_order": {"agree": 3, "disagree": 0}, "mean_difference": 2.67, "mean_absolute_difference_as_percent_of_the_mean_size": 0.8, "mean_absolute_difference_in_changes_between_members_as_percent_of_their_mean_size": 3.5}, "HSE06 against r²SCAN+rVV10": {"on_each_member's_sign": {"agree": 3, "disagree": 0}, "on_each_pair's_order": {"agree": 3, "disagree": 0}, "mean_difference": -1.67, "mean_absolute_difference_as_percent_of_the_mean_size": 0.7, "mean_absolute_difference_in_changes_between_members_as_percent_of_their_mean_size": 8.8}}}]}